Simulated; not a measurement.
{"formula": "WAlB", "space_group": "Cmcm", "property": "Raman spectrum", "method": {"name": "harmonic modes at Γ, from force constants by perturbation theory in r²SCAN", "program": "The DFT code, with our own scripts for the modes and their symmetries", "known_error": "In our tests on 8 metals, half of 23 measured Raman lines were met within 2.1%, but three were 13 to 15% off."}, "notes": ["Only a few kinds of bond are examined in naming a mode's motion, so it may also stretch others.", "The lines' areas aren't calculated.", "The k-points can move a metal's low modes far: in our tests a denser mesh raised one by half in one metal, and made a large imaginary one real in another.", "The values leave out spin–orbit coupling."], "caution": "Some of these results are doubtful; see the notes after them.", "structure": {"cell": {"a": 3.203, "b": 13.916, "c": 3.105}, "sites": [["W", "4c", 0, 0.0902, 0.25], ["Al", "4c", 0, 0.3001, 0.25], ["B", "4c", 0, 0.4655, 0.25]], "relaxed_in": "r²SCAN", "starting_structure": "a calculated one from the Materials Project"}, "values": {"lines_allowed_by_symmetry": 9, "strongest_line_cm-1": null, "strongest_line_percent_of_area": null, "strongest_line_efficiency_1e-9_per_cm_per_sr": null, "total_efficiency_1e-9_per_cm_per_sr": null, "lines": [{"frequency_cm-1": 133, "symmetry": "B1g", "kinetic_energy_and_motion": "W 99%"}, {"frequency_cm-1": 153, "symmetry": "B3g", "kinetic_energy_and_motion": "W 99%"}, {"frequency_cm-1": 195, "symmetry": "Ag", "kinetic_energy_and_motion": "W 98%"}, {"frequency_cm-1": 361, "symmetry": "B3g", "kinetic_energy_and_motion": "Al 99%"}, {"frequency_cm-1": 377, "symmetry": "B1g", "kinetic_energy_and_motion": "Al 98%"}, {"frequency_cm-1": 418, "symmetry": "Ag", "kinetic_energy_and_motion": "Al 95%"}, {"frequency_cm-1": 481, "symmetry": "B1g", "kinetic_energy_and_motion": "B 98%"}, {"frequency_cm-1": 654, "symmetry": "Ag", "kinetic_energy_and_motion": "B 98%; stretches B–B"}, {"frequency_cm-1": 751, "symmetry": "B3g", "kinetic_energy_and_motion": "B 99%; stretches B–B"}], "optical_modes_by_where_symmetry_allows_them": {"Raman": "3Ag + 3B1g + 3B3g", "infrared": "2B1u + 2B2u + 2B3u"}}, "ground_state": {"method": "r²SCAN", "program": "dft", "energy_above_hull_meV_per_atom": 0, "magnetic_order": "none"}, "notes_on_the_results": {"notes": ["In r²SCAN the crystal has no gap, so any laser would be in resonance.", "A separate calculation of its harmonic spectrum, by frozen waves, found no imaginary mode at its own wavevectors."]}, "run_times": {"this_property": ["r²SCAN DFPT Γ-point phonons with their ground state (6 atoms, 1,200 k-points): 2.6 min on 16 vCPUs (AMD EPYC)."]}}